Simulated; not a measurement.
{"conductor": "Ru (hcp)", "boundary": "(11-22)[1-100] symmetric tilt boundary", "disorientation_deg": 65, "guest": "Ti", "series": ["The resistance that guests add to the (11-22)[1-100] symmetric tilt boundary of Ru (hcp)", "The resistance that Ti adds to conductors' grain boundaries"], "method": "Landauer transmission at zero bias between two semi-infinite perfect crystals, from plane-wave PAW DFT in our DFT code, in r²SCAN, PBEsol and LAK (the meta-GGA of Lebeda, Aschebrock and Kümmel), all on one structure. The junction's potential comes from a slab of 86 atoms, with about 15 Å or more of each crystal, k-points that span 38 Å or more, a Gaussian smearing of 0.1 eV and no search for lower electronic states. Each crystal's potential comes from a bulk run of its own. The plane waves fade out smoothly around 450 eV in r²SCAN, 360 eV in PBEsol and 570 eV in LAK. The conductance per area, G, is averaged over the electrons' energies at 300 K, with the atoms at rest, and is summed over 954 inequivalent k-points in r²SCAN, which the program refined. With G₁ and G₂ the perfect crystals' ballistic conductances, the specific resistance is 1/G − (1/G₁ + 1/G₂)/2, a formula that takes the arriving electrons' directions to be randomised. 1 fΩ m² is 10⁻¹⁵ Ω m². Those sizes and methods are of the cell with 4.23 guests per nm². The clean boundary has the same cutoffs, in its own repeat.", "structure_found_by": "The clean boundary is flat, ordered and at 0 K. 2,347 trials on interatomic potentials, ranked by the learned potential PET-MAD, proposed its forms. r²SCAN relaxed the best in a periodic bicrystal, whose boundaries are about 13 Å apart, and this is the lowest that ended soundly, or the simplest that ties with it. It was then set between two perfect crystals at r²SCAN's lattice, which were held at the offset of that bicrystal's grains, and r²SCAN relaxed the 20 Å between them again, in a slab with about 7 Å or more of each. At 1.06 guests per nm², a learned potential proposed the guest's sites, r²SCAN relaxed 4 of them, and the lowest sound one was taken. Each denser cell starts from that site in a smaller repeat, with no new search, so it needn't be the lowest form at its coverage, and whether it would form wasn't calculated. Every cell was relaxed as a bicrystal with guests at one of its two boundaries, whose grains could part and slide, and then between perfect crystals as the clean one was. The guests are an ordered array, and not a random one. The dilute guest had no moment over 0.1 μB, so no cell has spin.", "tests": "On 15 ordered grain boundaries in 11 conductors, 25 Å of each crystal in the slab changed the resistance by at most 0.5%. Relaxing a region about 10 Å thicker around each of those boundaries changed its resistance by at most 2%. As a second code, SIESTA with TBtrans repeated 200 of our smaller ordered boundaries in PBEsol, on the same structures and by the same formula. Of those, 95 had a guest, and 183 were drawn at random. It gave no result on 2 more. Our DFT code's whole resistance differed from SIESTA's by a median 1.3%, and by at most 20%. In seven null tests, in which the guest was the host's own atom in a shaken supercell, the resistance came within 1.5% of the clean boundary's, and our margin for a real change is twice that. Without the refined run, what the guests add in the main method moved by a median 0.2% of the clean boundary's resistance, and by at most 3%, in 51 cells of 19 cases. A null test at copper's coherent twin was then 3.6% off, so without that run the margin is 7% at a boundary that reflects under a tenth.", "lab_check": "We found no usable measurement of what a known amount of an impurity adds to a boundary's resistance. On elemental metals' clean boundaries this method missed its lab check, as in earlier studies, since real polycrystals resisted up to several times as much.", "the_dilute_site": {"about": "In r²SCAN, PBEsol and RPBE, on r²SCAN's structures, scaled to each method's lattice, at a fixed length and at 0 K. A negative energy favours the boundary over the guest's lowest site in the bulk. In 20 tests, twice the area moved such an energy by about 0.04 eV on average (3 to 6% of the mean size), and by 0.2 eV at most. The lab check above isn't of these energies.", "sort": "in place of Ru", "distance_from_the_boundary's_plane_A": 0.0, "segregation_energy_eV": {"r²SCAN": -0.28, "PBEsol": -0.3, "RPBE": -0.28}}, "by_coverage": [{"guests_per_nm2": 1.06, "guests'_spacing_along_their_rows_and_between_those_A": [10.1, 9.3], "doubts": ["Some of these results are doubtful; see the notes after them."], "results": {"r²SCAN": {"specific_resistance_fOhm_m2": 0.461, "conductance_per_fOhm_m2": 0.9467, "perfect_crystal's_ballistic_conductance_per_fOhm_m2": 1.68, "percent_of_channels_reflected": 43.7, "program's_estimate_of_the_k_sum's_error_in_the_conductance_percent": 0.9}, "PBEsol": {"specific_resistance_fOhm_m2": 0.462, "conductance_per_fOhm_m2": 0.9438, "perfect_crystal's_ballistic_conductance_per_fOhm_m2": 1.67, "percent_of_channels_reflected": 43.6, "program's_estimate_of_the_k_sum's_error_in_the_conductance_percent": 0.9}, "LAK": {"specific_resistance_fOhm_m2": 0.465, "conductance_per_fOhm_m2": 0.9451, "perfect_crystal's_ballistic_conductance_per_fOhm_m2": 1.69, "percent_of_channels_reflected": 43.9, "program's_estimate_of_the_k_sum's_error_in_the_conductance_percent": 0.9}}, "clean_boundary's_specific_resistance_fOhm_m2": {"r²SCAN": 0.392, "PBEsol": 0.393, "LAK": 0.394}, "added_resistance_fOhm_m2": {"r²SCAN": 0.069, "PBEsol": 0.068, "LAK": 0.071}, "added_as_percent_of_the_clean": {"r²SCAN": 18, "PBEsol": 17, "LAK": 18}, "agreement": "All 3 methods with a value have it raise the resistance, by 17% to 18%.", "in_r²SCAN": {"guest's_neighbours_within_1.25_times_its_shortest_bonds_A": {"Ru": [2.64, 2.71, 2.71, 2.72, 2.72, 2.73, 2.73, 2.73, 2.73, 2.75, 2.79, 2.79]}, "widening_over_the_clean_boundary_A": 0.01, "grains'_slide_from_the_start_A": 0.0, "largest_change_in_a_distance_under_3.5_A_from_the_start_A": 0.01, "guest's_Bader_charge_e": 1.46}, "notes_on_the_results": {"doubts": ["In r²SCAN and PBEsol and LAK this cell or the clean one lacks the second, refined self-consistent run, so their difference is less sure."]}}, {"guests_per_nm2": 4.23, "guests'_spacing_along_their_rows_and_between_those_A": [4.7, 5.0], "doubts": ["Some of these results are doubtful; see the notes after them."], "results": {"r²SCAN": {"specific_resistance_fOhm_m2": 0.597, "conductance_per_fOhm_m2": 0.8392, "perfect_crystal's_ballistic_conductance_per_fOhm_m2": 1.68, "percent_of_channels_reflected": 50.1, "program's_estimate_of_the_k_sum's_error_in_the_conductance_percent": 0.7}, "PBEsol": {"specific_resistance_fOhm_m2": 0.594, "conductance_per_fOhm_m2": 0.839, "perfect_crystal's_ballistic_conductance_per_fOhm_m2": 1.67, "percent_of_channels_reflected": 49.8, "program's_estimate_of_the_k_sum's_error_in_the_conductance_percent": 0.8}, "LAK": {"specific_resistance_fOhm_m2": 0.606, "conductance_per_fOhm_m2": 0.8339, "perfect_crystal's_ballistic_conductance_per_fOhm_m2": 1.69, "percent_of_channels_reflected": 50.6, "program's_estimate_of_the_k_sum's_error_in_the_conductance_percent": 0.7}}, "clean_boundary's_specific_resistance_fOhm_m2": {"r²SCAN": 0.392, "PBEsol": 0.393, "LAK": 0.394}, "added_resistance_fOhm_m2": {"r²SCAN": 0.205, "PBEsol": 0.201, "LAK": 0.213}, "added_as_percent_of_the_clean": {"r²SCAN": 52, "PBEsol": 51, "LAK": 54}, "agreement": "All 3 methods with a value have it raise the resistance, by 51% to 54%.", "in_r²SCAN": {"guest's_neighbours_within_1.25_times_its_shortest_bonds_A": {"Ru": [2.59, 2.71, 2.72, 2.72, 2.72, 2.72, 2.72, 2.72, 2.75, 2.75, 2.78, 2.78]}, "widening_over_the_clean_boundary_A": 0.03, "grains'_slide_from_the_start_A": 0.01, "largest_change_in_a_distance_under_3.5_A_from_the_start_A": 0.05, "guest's_Bader_charge_e": 1.46}, "notes_on_the_results": {"doubts": ["In r²SCAN and PBEsol and LAK this cell or the clean one lacks the second, refined self-consistent run, so their difference is less sure."]}}], "the_boundary": {"about": "In r²SCAN, for the clean boundary in the periodic bicrystal. A bond joins atoms within 3.24 Å. An atom is disturbed if its neighbours lie, as a root mean square, over a tenth of the shortest bond from their places in either grain.", "lattice_constants_A": [2.704, 2.704, 4.262], "energy_J_m2": 0.768, "excess_volume_A3_per_A2": 0.13, "repeat's_area_A2": 23.6, "the_boundary's_plane_is": "a mirror", "disturbed_atoms_per_nm2": 25.4, "net_bonds_missing_per_nm2": 8.5, "shortest_distances_A": {"bicrystal": {"Ru–Ru": 2.5}, "bulk": {"Ru–Ru": 2.64}}}, "structure_at_4.23_guests_per_nm2": {"guest's_place_among_the_atoms_between_counted_from_0": 17, "repeat_in_the_plane_A": [[4.6836, 0.0, 0.0], [0.0, 5.0477, 0.0]], "lower_crystal": {"fills_the_heights_below_A": 2.92, "vectors_A": [[4.6836, 0.0, 0.0], [0.0, 5.0477, 0.0], [-2.3418, 0.7243, 1.1417]], "atoms_A": [["Ru", 3.903, 3.424, 5.774], ["Ru", 5.464, 1.625, 6.916]]}, "atoms_between_A": [["Ru", 3.123, 4.502, 3.489], ["Ru", 3.902, 1.977, 3.488], ["Ru", 0.779, 0.182, 4.636], ["Ru", 1.561, 2.709, 4.635], ["Ru", 3.123, 0.908, 5.769], ["Ru", 3.902, 3.428, 5.777], ["Ru", 0.777, 1.622, 6.912], ["Ru", 1.562, 4.147, 6.913], ["Ru", 3.906, 4.874, 8.056], ["Ru", 3.125, 2.35, 8.062], ["Ru", 1.558, 0.564, 9.181], ["Ru", 0.779, 3.077, 9.202], ["Ru", 3.93, 1.248, 10.363], ["Ru", 3.114, 3.795, 10.365], ["Ru", 0.792, 4.519, 11.443], ["Ru", 1.554, 1.992, 11.444], ["Ru", 3.134, 0.217, 12.706], ["Ti", 3.929, 2.678, 12.706], ["Ru", 1.554, 1.993, 13.968], ["Ru", 0.792, 4.52, 13.969], ["Ru", 3.114, 3.796, 15.048], ["Ru", 3.931, 1.248, 15.05], ["Ru", 0.78, 3.077, 16.211], ["Ru", 1.558, 0.564, 16.231], ["Ru", 3.125, 2.35, 17.35], ["Ru", 3.906, 4.874, 17.356], ["Ru", 1.563, 4.147, 18.5], ["Ru", 0.778, 1.623, 18.501], ["Ru", 3.903, 3.429, 19.635], ["Ru", 3.124, 0.908, 19.643], ["Ru", 1.562, 2.709, 20.778], ["Ru", 0.78, 0.183, 20.776], ["Ru", 3.903, 1.978, 21.925], ["Ru", 3.124, 4.503, 21.923]], "upper_crystal": {"fills_the_heights_above_A": 22.492, "vectors_A": [[-4.6836, 0.0, 0.0], [0.0, -5.0477, 0.0], [2.3418, -0.7243, 1.1417]], "atoms_A": [["Ru", 5.465, 1.626, 18.496], ["Ru", 3.904, 3.425, 19.638]]}}, "run_times": ["r²SCAN relaxation between two leads, in our DFT code (58 atoms): 11 s on one H200.", "r²SCAN relaxation of a bicrystal and its third vector, in our DFT code, 2 runs (176 atoms): 48 to 199 s each on 32 vCPUs (AMD EPYC).", "r²SCAN relaxation between two leads, in our DFT code, 2 runs (58 to 232 atoms): 69 to 433 s each on 32 vCPUs (AMD EPYC).", "r²SCAN transmission in our DFT code (344 atoms): 756 s on one H100.", "PBEsol transmission in our DFT code, 2 runs (86 to 344 atoms): 49 to 671 s each on one H100.", "LAK transmission in our DFT code (344 atoms): 870 s on one H100.", "r²SCAN transmission in our DFT code, 2 runs (86 atoms): 382 to 1,358 s each on 32 vCPUs (AMD EPYC 9755, Intel Xeon).", "LAK transmission in our DFT code, 2 runs (86 atoms): 782 to 1,838 s each on 32 vCPUs (AMD EPYC 9755, Intel Xeon).", "r²SCAN relaxation of a bicrystal and its third vector, in our DFT code, 2 runs (44 atoms): 20 to 136 s each on 16 vCPUs (AMD EPYC, Intel Xeon).", "PBEsol transmission in our DFT code (86 atoms): 1,141 s on 32 vCPUs (Intel Xeon)."]}